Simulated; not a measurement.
{"formula": "AgHg2InTe4", "space_group": "I-42m", "property": "band gap", "method": {"name": "HSE06, without phonons or spin–orbit coupling, but for the values that name the coupling", "program": "dft", "known_error": "In our tests on 80 compounds of Cu or Ag, HSE06 missed the measured gap by 0.35 eV on average, and was usually too narrow."}, "notes": ["The change that spin–orbit coupling makes to the gap is from HSE06 made self-consistent with it."], "caution": "Some of these results are doubtful; see the notes after them.", "structure": {"cell": {"a": 6.501, "c": 12.904}, "sites": [["Ag", "2a", 0, 0, 0], ["Hg", "4d", 0, 0.5, 0.25], ["In", "2b", 0, 0, 0.5], ["Te", "8i", 0.2475, 0.2475, 0.1223]], "relaxed_in": "r²SCAN+rVV10", "starting_structure": "a calculated one, made by putting other elements into a structure from the Materials Project or the Crystallography Open Database and relaxing it with the learned potential PET-OMat"}, "values": {"band_gap_eV": 0.48, "gap_type": "direct", "valence_top_at": "Γ", "conduction_bottom_at": "Γ", "least_direct_gap_eV": 0.48, "band_gap_with_spin_orbit_eV": 0.2, "least_direct_gap_with_spin_orbit_eV": 0.2}, "ground_state": {"method": "r²SCAN+rVV10", "program": "dft", "energy_above_hull_meV_per_atom": 1, "band_gap_eV": 0.05, "band_gap_with_spin_orbit_eV": 0.0, "magnetic_order": "none"}, "notes_on_the_results": {"notes": ["In so narrow a gap the coupling may have inverted the bands, which this calculation doesn't check."]}, "run_times": {"this_property": ["HSE06 single point, 4 runs (8 atoms): from 24 s (32 k-points) to 97 s (75 k-points) on 16 vCPUs, summing to 3.0 min.", "HSE06 single point with band energies, 2 runs (8 atoms, bands at 3 k-points): 61 s (75 k-points) and 78 s (32 k-points) on 16 vCPUs (AMD EPYC).", "HSE06+SOC single point (8 atoms, 75 k-points): 9.1 min on 16 vCPUs (AMD EPYC).", "HSE06+SOC single point with band energies, 2 runs (8 atoms, 75 k-points, bands at 3 k-points): 3.9 to 5.4 min each on 32 vCPUs (AMD EPYC).", "Together these used 8.8 vCPU-hours."]}}